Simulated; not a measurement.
{"formula": "Fe8Si2B3", "space_group": "Pmmn", "property": "plasma frequency and Fermi velocity", "method": {"name": "r²SCAN", "program": "The DFT code and BoltzTraP2 26.3.1", "known_error": "In our tests on 28 metals, its plasma frequencies missed the measured ones by 13% in the median and were mostly too high, most of all in the magnets Fe and FeSn, at 1.7 and 2.6 times the measured."}, "notes": ["BoltzTraP2 interpolated the bands from 996 irreducible k-points. The sums over the Fermi surface are at 300 K, without spin–orbit coupling. The plasma frequency is Drude's, unscreened. All electrons are taken to have one mean free path λ, which isn't calculated. Correlations that make electrons heavier are left out.", "These are the figures of the magnetic order that is given, and can change much with that order.", "The remaining notes are on the crystal's structure and ground state.", "r²SCAN puts the magnetic metals Cr, Fe and Co too low in energy beside many of their compounds, so one that has been made can seem unstable, most of all where that element is among its competing phases.", "r²SCAN can give a metal moments that are too large, or that the real one lacks, and can choose the wrong order."], "values": {"plasma_frequency_eV": 2.71, "rms_fermi_velocity_1e5_m_per_s": 2.48, "resistivity_times_mean_free_path_1e-16_ohm_m2": 20.1, "lowest_plasma_frequency_eV": 2.48, "highest_plasma_frequency_eV": 2.99, "resistivity_times_mean_free_path_along_best_axis_1e-16_ohm_m2": 13.9, "resistivity_times_mean_free_path_along_worst_axis_1e-16_ohm_m2": 28.8, "spin_polarisation_of_current_percent": 35}, "structure": {"origin_choice": 2, "cell": {"a": 2.91, "b": 14.718, "c": 6.023}, "sites": [["Fe", "2a", 0.25, 0.25, 0.0655], ["Fe", "2b", 0.25, 0.75, 0.2933], ["Fe", "4e", 0.25, 0.0301, 0.1955], ["Fe", "4e", 0.25, 0.1104, 0.6411], ["Fe", "4e", 0.25, 0.6628, 0.6654], ["Si", "4e", 0.25, 0.6216, 0.0413], ["B", "2a", 0.25, 0.25, 0.4611], ["B", "4e", 0.25, 0.5303, 0.5381]], "relaxed_in": "r²SCAN", "starting_structure": "a guess, made by putting other elements into a known structure and scaling its cell"}, "ground_state": {"method": "r²SCAN", "program": "dft", "energy_above_hull_meV_per_atom": 20, "magnetic_order": "ferromagnetic"}, "notes_on_the_results": {"notes": ["The plasma frequency is 2.99 eV along a, 2.64 along c and 2.48 along b, with a root mean square of 2.71.", "The resistivity times λ is 13.9 × 10⁻¹⁶ Ω m² along a, 23.7 along c and 28.8 along b, with a harmonic mean of 20.1.", "The mean plasma frequency is 2.23 eV for the majority spin and 1.55 eV for the minority spin, which add in squares. In these sums the two spins have 0.14 and 0.32 states per eV and atom, with root-mean-square velocities of 3.72 and 1.70 × 10⁵ m/s. With one relaxation time, the current's spin polarisation is 35%, in favour of the majority spin."]}, "run_times": {"this_property": ["r²SCAN single point with band energies, 15 runs (26 atoms, 378 k-points, spin-polarised): from 52 s (bands at 72 k-points) to 1.9 min (bands at 160 k-points) on 16 vCPUs (AMD EPYC), summing to 20 min.", "BoltzTraP2, band interpolation and Boltzmann transport, 4 runs (26 atoms, 26 bands): from 5 s (72 irreducible k-points) to 12 s (996 irreducible k-points) on 4 vCPUs (AMD EPYC), summing to 28 s.", "Together these used 5.4 vCPU-hours."]}}